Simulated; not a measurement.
{"subject": "Diffusion of Sn along the coincidence interface of Cu(111) with two sheets of graphene", "series": ["Solutes and the host's own atoms diffusing along the coincidence interface of Cu(111) with two sheets of graphene, in which the moving element changes", "Diffusion of Sn along interfaces of Cu (fcc), in which the liner or cap changes"], "method": "Plane-wave PAW r²SCAN+rVV10, at a cutoff of 450 eV, with no spin–orbit coupling, zero-point energy, tunnelling or entropy. The periodic cell has 136 sites and one defect, 8.7 Å from its images. Its size is fixed, as are the atoms at its second interface, 15.5 Å away through the Cu and 6.6 Å on the other side. The sheets were kept from sliding as a whole. The perfect crystal's cell has 108 sites, and meshes that are about as dense. A learned potential proposed the defect's forms and the hops between them, some of several atoms at once, from 4.5 Å into the Cu, where heights are negative, to 1.0 Å beyond the interface. The guest wasn't tried on the sites of the C or inside that, where it may lie lower. An optimiser of ours then relaxed on r²SCAN+rVV10's forces the forms that might be lowest, and the forms and saddles of the lowest routes, aiming at 0.03 eV/Å, on 6 k-points and with a Gaussian smearing of 0.25 eV. Those runs had no spin. It passed by those of the host's hops that the potential, corrected by the case's DFT results, put about 0.3 eV or more under their route's top. Hops in which atoms pass from site to site in a ring round the cell were left out. Each relaxed hop was traced from end to end, in steps that move no atom by more than about 1 Å, so a short one may have no points but its ends and its top. No frequencies were calculated. Each energy is a single point on 36 k-points, with a search for lower electronic states, extrapolated from a smearing of 0.15 eV. There the program solves a few k-points and interpolates to the rest, and the search's trials take a coarser mesh. The other methods are such single points on r²SCAN+rVV10's deciding structures, on 36 k-points, scaled to their own volume of Cu: rev-vdW-DF2 (390 eV, lengths × 1.0138) and RPBE+D4 (390 eV, lengths × 0.998). Lengths, charges and moments are r²SCAN+rVV10's. A route is a chain of hops that carries Sn on without end, at least partly along the named direction, and its migration barrier is its highest point over that defect's lowest form. A guest and its vacancy or extra atom travel together, within about half the cell's width, so routes on which they part are left out. Each activation energy counts from the lowest state in its own cell, so where the interface binds the mover it can have a higher one than the crystal and still carry more. An activation energy adds the cost of forming that defect from the lowest state of Sn in the same cell, with the host's atoms taken from or given to the perfect crystal.", "known_errors": "In random cases without a gap, a second search, twice as hard and on another potential, changed the easiest direction's value by 0.03 eV on average (2% of the mean value), and by over 0.1 eV in 4 of 32, and the other direction's by 0.02 eV on average (1% of the mean value), and by over 0.1 eV in 3 of 32. In tests, mostly of metals' grain boundaries, a new search in a cell of about twice the area changed the easiest direction's value by 0.15 eV on average (8% of the mean value), and by over 0.1 eV in 7 of 12, and the other direction's by 0.13 eV on average (6% of the mean value), and by over 0.1 eV in 3 of 11. One ordered boundary or interface at 0 K isn't a real one, which is more disordered and has many routes.", "lab_check": "This sort missed its lab check, of activation energies along wires' interfaces. Differences between liners or caps were off by 0.39 eV, or 128% of their measured size. Real liners and caps are often amorphous, and ours are crystals.", "clean_interface": {"method": "r²SCAN+rVV10", "surface_cells_of_wire_and_partner": [12, 13], "angle_between_their_shortest_lattice_vectors_deg": 16.1, "wire_strain_percent": 0, "partner_principal_strains_percent": [-1.5, -1.5], "wire_thickness_A": 15.5, "partner_thickness_A": 6.6, "wire_atoms_in_a_full_layer": 12, "wire_atoms_added_at_the_interface": 0, "wires_outer_layers": [{"atoms": 12, "spacing_from_the_partners_first_layer_A": 3.26}], "pairs_across_the_interface": {"Cu-C": {"shortest_A": 3.28}}, "work_of_separation_J_m2": 0.49, "work_of_parting_one_layer_within_the_wire_J_m2": 3.25, "found_by": "learned potentials' searches over translations and the number of the wire's atoms, with the lowest forms relaxed in r²SCAN+rVV10. The orientation and termination were chosen, and the interface was kept sharp."}, "doubts": ["Some of these results are doubtful; see the notes after them."], "in_the_perfect_crystal": [{"defect": "Sn on a site", "searched": {"PET-MAD": {"starts": 5, "forms": 1}, "r²SCAN+rVV10": {"forms": 1}}, "forms": [{"form": "A", "Sn": {"neighbours_A": {"Cu": [2.6, 2.6, 2.6, 2.6, 2.6, 2.6, 2.6, 2.6, 2.6, 2.61, 2.61, 2.61]}, "next_atom_beyond_those_A": 3.57, "Voronoi_volume_A3": 12.5, "from_the_nearest_Cu_site_A": 0.0, "Bader_charge_e": 0.37}, "over_the_lowest_form_eV": {"r²SCAN+rVV10": 0.0}}], "lowest_form_over_the_lowest_state_of_Sn_here_eV": {"r²SCAN+rVV10": 0.0, "rev-vdW-DF2": 0.0, "RPBE+D4": 0.0}}, {"defect": "Sn in place of Cu, with one Cu vacancy", "searched": {"PET-MAD": {"starts": 20, "forms": 6, "paths": 10}, "r²SCAN+rVV10": {"forms": 2, "paths": 2, "further_tops_looked_at": 1}}, "forms": [{"form": "A", "Sn": {"neighbours_A": {"Cu": [2.54, 2.54, 2.55, 2.55, 2.59, 2.6, 2.67, 2.67, 2.67, 2.67, 2.73]}, "next_atom_beyond_those_A": 3.39, "Voronoi_volume_A3": 13.8, "from_the_nearest_Cu_site_A": 0.2, "Bader_charge_e": 0.38}, "emptiest_Cu_site_before_it_was_emptied": {"neighbours_A": {"Cu": [2.52, 2.52, 2.52, 2.52, 2.52, 2.52, 2.52, 2.52, 2.52, 2.52, 2.52, 2.52]}, "next_atom_beyond_those_A": 3.56, "Voronoi_volume_A3": 11.3}, "nearest_atom_to_that_site_now_A": 2.31, "Sn_to_that_A": 2.31, "over_the_lowest_form_eV": {"r²SCAN+rVV10": 0.0}}, {"form": "B", "Sn": {"neighbours_A": {"Cu": [2.59, 2.6, 2.6, 2.6, 2.6, 2.6, 2.6, 2.61, 2.61, 2.61, 2.62, 2.62]}, "next_atom_beyond_those_A": 3.56, "Voronoi_volume_A3": 12.5, "from_the_nearest_Cu_site_A": 0.02, "Bader_charge_e": 0.37}, "emptiest_Cu_site_before_it_was_emptied": {"neighbours_A": {"Cu": [2.52, 2.52, 2.52, 2.52, 2.52, 2.52, 2.52, 2.52, 2.52, 2.52, 2.52, 2.52]}, "next_atom_beyond_those_A": 3.56, "Voronoi_volume_A3": 11.3}, "nearest_atom_to_that_site_now_A": 2.42, "Sn_to_that_A": 4.34, "over_the_lowest_form_eV": {"r²SCAN+rVV10": 0.34}}], "lowest_form_over_the_lowest_state_of_Sn_here_eV": {"r²SCAN+rVV10": 0.91, "rev-vdW-DF2": 0.8, "RPBE+D4": 1.34}, "main_hops": [{"hop": 1, "between_forms": ["A", "A"], "atoms_that_move_A": [["Sn", 2.11]], "Sn_at_the_top": {"neighbours_A": {"Cu": [2.44, 2.44, 2.44, 2.44, 2.77, 2.78, 2.78, 2.78]}, "next_atom_beyond_those_A": 3.31, "Voronoi_volume_A3": 15.3, "Bader_charge_e": 0.44}, "top_over_its_two_ends_eV": {"r²SCAN+rVV10": [0.51, 0.51]}, "top_over_the_lowest_form_eV": {"r²SCAN+rVV10": 0.51}}, {"hop": 2, "between_forms": ["A", "B"], "atoms_that_move_A": [["Cu", 2.41]], "Cu_at_the_top": {"neighbours_A": {"Cu": [2.32, 2.33, 2.34, 2.34]}, "next_atom_beyond_those_A": 2.71, "Voronoi_volume_A3": 14.3, "Bader_charge_e": 0.07}, "top_over_its_two_ends_eV": {"r²SCAN+rVV10": [0.89, 0.54]}, "top_over_the_lowest_form_eV": {"r²SCAN+rVV10": 0.89}}], "lowest_route_in_any_direction": {"hops_in_a_repeat": 7, "repeat_A": 2.52, "highest_hop": 2, "migration_barrier_eV": {"r²SCAN+rVV10": 0.89, "rev-vdW-DF2": 0.77, "RPBE+D4": 0.88}}}, {"defect": "Sn as an interstitial, or on a site beside an interstitial Cu atom", "not_calculated": "The learned potential put this defect's forms, and any routes that it found, over 1 eV above another's."}], "at_the_interface": [{"defect": "Sn on a site", "searched": {"PET-MAD": {"starts": 24, "forms": 8}, "r²SCAN+rVV10": {"forms": 4}}, "forms": [{"form": "A", "Sn": {"height_A": -1.29, "neighbours_A": {"Cu": [2.6, 2.6, 2.6, 2.6, 2.6, 2.6, 2.82, 2.82, 2.82]}, "next_atom_beyond_those_A": 3.11, "Voronoi_volume_A3": 16.3, "from_the_nearest_Cu_site_A": 0.33, "Bader_charge_e": 0.29}, "over_the_lowest_form_eV": {"r²SCAN+rVV10": 0.0}}], "lowest_form_over_the_lowest_state_of_Sn_here_eV": {"r²SCAN+rVV10": 0.0, "rev-vdW-DF2": 0.0, "RPBE+D4": 0.0}}, {"defect": "Sn in place of Cu, with one Cu vacancy", "searched": {"PET-MAD": {"starts": 216, "forms": 184, "paths": 445}, "r²SCAN+rVV10": {"forms": 31, "paths": 18, "further_tops_looked_at": 46}}, "forms": [{"form": "A", "Sn": {"height_A": -1.37, "neighbours_A": {"Cu": [2.57, 2.57, 2.64, 2.64, 2.67, 2.7, 2.76, 2.81]}, "next_atom_beyond_those_A": 3.15, "Voronoi_volume_A3": 18.1, "from_the_nearest_Cu_site_A": 0.28, "Bader_charge_e": 0.28}, "emptiest_Cu_site_before_it_was_emptied": {"height_A": -1.63, "neighbours_A": {"Cu": [2.5, 2.5, 2.5, 2.52, 2.52, 2.52, 2.52, 2.52, 2.52]}, "next_atom_beyond_those_A": 3.43, "Voronoi_volume_A3": 14.2}, "nearest_atom_to_that_site_now_A": 2.42, "Sn_to_that_A": 2.42, "over_the_lowest_form_eV": {"r²SCAN+rVV10": 0.0}}, {"form": "B", "Sn": {"height_A": -1.37, "neighbours_A": {"Cu": [2.56, 2.57, 2.64, 2.64, 2.68, 2.7, 2.76, 2.81]}, "next_atom_beyond_those_A": 3.17, "Voronoi_volume_A3": 18.1, "from_the_nearest_Cu_site_A": 0.29, "Bader_charge_e": 0.28}, "emptiest_Cu_site_before_it_was_emptied": {"height_A": -1.63, "neighbours_A": {"Cu": [2.5, 2.5, 2.5, 2.51, 2.52, 2.52, 2.52, 2.52, 2.52]}, "next_atom_beyond_those_A": 3.28, "Voronoi_volume_A3": 14.2}, "nearest_atom_to_that_site_now_A": 2.4, "Sn_to_that_A": 2.4, "over_the_lowest_form_eV": {"r²SCAN+rVV10": 0.01}}, {"form": "C", "Sn": {"height_A": -1.37, "neighbours_A": {"Cu": [2.57, 2.57, 2.64, 2.64, 2.68, 2.7, 2.76, 2.81]}, "next_atom_beyond_those_A": 3.15, "Voronoi_volume_A3": 18.2, "from_the_nearest_Cu_site_A": 0.28, "Bader_charge_e": 0.28}, "emptiest_Cu_site_before_it_was_emptied": {"height_A": -1.63, "neighbours_A": {"Cu": [2.5, 2.5, 2.5, 2.51, 2.52, 2.52, 2.52, 2.52, 2.52]}, "next_atom_beyond_those_A": 3.28, "Voronoi_volume_A3": 14.2}, "nearest_atom_to_that_site_now_A": 2.42, "Sn_to_that_A": 2.42, "over_the_lowest_form_eV": {"r²SCAN+rVV10": 0.02}}, {"form": "D", "Sn": {"height_A": -1.4, "neighbours_A": {"Cu": [2.57, 2.57, 2.59, 2.59, 2.6, 2.61, 2.74, 2.74]}, "next_atom_beyond_those_A": 3.18, "Voronoi_volume_A3": 16.6, "from_the_nearest_Cu_site_A": 0.23, "Bader_charge_e": 0.27}, "emptiest_Cu_site_before_it_was_emptied": {"height_A": -3.66, "neighbours_A": {"Cu": [2.5, 2.5, 2.5, 2.51, 2.51, 2.51, 2.52, 2.52, 2.52, 2.52, 2.52, 2.52]}, "next_atom_beyond_those_A": 3.55, "Voronoi_volume_A3": 11.2}, "nearest_atom_to_that_site_now_A": 2.48, "Sn_to_that_A": 2.67, "over_the_lowest_form_eV": {"r²SCAN+rVV10": 0.27}}], "lowest_form_over_the_lowest_state_of_Sn_here_eV": {"r²SCAN+rVV10": 0.76, "rev-vdW-DF2": 0.65, "RPBE+D4": 0.94}, "main_hops": [{"hop": 1, "between_forms": ["C", "B"], "atoms_that_move_A": [["Sn", 2.27]], "Sn_at_the_top": {"height_A": -1.36, "neighbours_A": {"Cu": [2.41, 2.44, 2.58]}, "next_atom_beyond_those_A": 2.92, "Voronoi_volume_A3": 20.3, "Bader_charge_e": 0.37}, "top_over_its_two_ends_eV": {"r²SCAN+rVV10": [0.6, 0.61]}, "top_over_the_lowest_form_eV": {"r²SCAN+rVV10": 0.62}}, {"hop": 2, "between_forms": ["one that isn't listed", "one that isn't listed"], "atoms_that_move_A": [["Cu", 2.49]], "Cu_at_the_top": {"height_A": -2.63, "neighbours_A": {"Cu": [2.32, 2.35, 2.37, 2.64, 2.67, 2.79, 2.8], "Sn": [2.51]}, "next_atom_beyond_those_A": 3.21, "Voronoi_volume_A3": 15.5, "Bader_charge_e": 0.01}, "top_over_the_lowest_form_eV": {"r²SCAN+rVV10": 0.82}}, {"hop": 3, "between_forms": ["one that isn't listed", "one that isn't listed"], "atoms_that_move_A": [["Cu", 2.5]], "Cu_at_the_top": {"height_A": -2.64, "neighbours_A": {"Cu": [2.32, 2.35, 2.37, 2.65, 2.67, 2.78, 2.8], "Sn": [2.51]}, "next_atom_beyond_those_A": 3.21, "Voronoi_volume_A3": 15.5, "Bader_charge_e": 0.01}, "top_over_the_lowest_form_eV": {"r²SCAN+rVV10": 0.83}}, {"hop": 4, "between_forms": ["one that isn't listed", "one that isn't listed"], "atoms_that_move_A": [["Cu", 2.5]], "Cu_at_the_top": {"height_A": -2.64, "neighbours_A": {"Cu": [2.32, 2.35, 2.37, 2.64, 2.67, 2.78, 2.8], "Sn": [2.51]}, "next_atom_beyond_those_A": 3.21, "Voronoi_volume_A3": 15.5, "Bader_charge_e": 0.01}, "top_over_the_lowest_form_eV": {"r²SCAN+rVV10": 0.84}}, {"hop": 5, "between_forms": ["C", "D"], "atoms_that_move_A": [["Cu", 2.5]], "Cu_at_the_top": {"height_A": -2.64, "neighbours_A": {"Cu": [2.32, 2.35, 2.36, 2.65, 2.68, 2.78, 2.8], "Sn": [2.51]}, "next_atom_beyond_those_A": 3.21, "Voronoi_volume_A3": 15.5, "Bader_charge_e": 0.01}, "top_over_its_two_ends_eV": {"r²SCAN+rVV10": [0.82, 0.57]}, "top_over_the_lowest_form_eV": {"r²SCAN+rVV10": 0.84}}], "lowest_route_along_[-101]": {"hops_in_a_repeat": 20, "repeat_A": {"[-101]": 7.55, "[1-21]": 4.36}, "highest_hop": 5, "migration_barrier_eV": {"r²SCAN+rVV10": 0.84, "rev-vdW-DF2": 0.75, "RPBE+D4": 0.95}}, "lowest_route_along_[1-21]": {"hops_in_a_repeat": 20, "repeat_A": {"[-101]": 7.55, "[1-21]": 4.36}, "highest_hop": 5, "migration_barrier_eV": {"r²SCAN+rVV10": 0.84, "rev-vdW-DF2": 0.75, "RPBE+D4": 0.95}}}, {"defect": "Sn as an interstitial, or on a site beside an interstitial Cu atom", "searched": {"PET-MAD": {"starts": 150, "forms": 96, "paths": 1034}, "r²SCAN+rVV10": {"forms": 41, "paths": 4, "further_tops_looked_at": 11}}, "forms": [{"form": "A", "Sn": {"height_A": -1.3, "neighbours_A": {"Cu": [2.58, 2.59, 2.6, 2.61, 2.62, 2.62, 2.83, 2.84, 2.85]}, "next_atom_beyond_those_A": 3.16, "Voronoi_volume_A3": 16.7, "from_the_nearest_Cu_site_A": 0.33, "Bader_charge_e": 0.28}, "Cu_atom_farthest_off_a_site": {"height_A": -0.06, "neighbours_A": {"C": [2.04, 2.14, 2.51], "Cu": [2.29, 2.29, 2.38]}, "next_atom_beyond_those_A": 2.65, "Voronoi_volume_A3": 14.0, "from_the_nearest_Cu_site_A": 2.06}, "Sn_to_that_A": 4.27, "host_atoms_well_off_their_sites": 1, "over_the_lowest_form_eV": {"r²SCAN+rVV10": 0.0}}, {"form": "B", "Sn": {"height_A": -1.29, "neighbours_A": {"Cu": [2.61, 2.61, 2.61, 2.61, 2.62, 2.62, 2.85, 2.85, 2.89]}, "next_atom_beyond_those_A": 3.19, "Voronoi_volume_A3": 16.8, "from_the_nearest_Cu_site_A": 0.34, "Bader_charge_e": 0.3}, "Cu_atom_farthest_off_a_site": {"height_A": -0.06, "neighbours_A": {"C": [2.08, 2.09], "Cu": [2.29, 2.33, 2.35]}, "next_atom_beyond_those_A": 2.59, "Voronoi_volume_A3": 14.0, "from_the_nearest_Cu_site_A": 2.05}, "Sn_to_that_A": 3.25, "host_atoms_well_off_their_sites": 1, "over_the_lowest_form_eV": {"r²SCAN+rVV10": 0.05}}, {"form": "C", "Sn": {"height_A": -1.3, "neighbours_A": {"Cu": [2.61, 2.61, 2.61, 2.61, 2.62, 2.62, 2.85, 2.85, 2.88, 3.18], "C": [3.16]}, "next_atom_beyond_those_A": 3.31, "Voronoi_volume_A3": 16.6, "from_the_nearest_Cu_site_A": 0.33, "Bader_charge_e": 0.3}, "Cu_atom_farthest_off_a_site": {"height_A": -0.04, "neighbours_A": {"C": [2.07, 2.24, 2.27], "Cu": [2.32, 2.33, 2.34]}, "next_atom_beyond_those_A": 2.63, "Voronoi_volume_A3": 13.7, "from_the_nearest_Cu_site_A": 2.14}, "Sn_to_that_A": 3.18, "host_atoms_well_off_their_sites": 1, "over_the_lowest_form_eV": {"r²SCAN+rVV10": 0.06}}, {"form": "D", "Sn": {"height_A": -1.65, "neighbours_A": {"Cu": [2.5, 2.52, 2.52, 2.56, 2.62, 2.65, 2.65, 2.78, 2.88]}, "next_atom_beyond_those_A": 3.47, "Voronoi_volume_A3": 14.9, "from_the_nearest_Cu_site_A": 1.39, "Bader_charge_e": 0.28}, "Cu_atom_farthest_off_a_site": {"height_A": -0.34, "neighbours_A": {"C": [2.23, 2.26, 2.72, 2.75], "Cu": [2.32, 2.45, 2.65], "Sn": [2.52]}, "next_atom_beyond_those_A": 2.94, "Voronoi_volume_A3": 14.7, "from_the_nearest_Cu_site_A": 1.51}, "Sn_to_that_A": 2.52, "host_atoms_well_off_their_sites": 3, "over_the_lowest_form_eV": {"r²SCAN+rVV10": 2.02}}], "lowest_form_over_the_lowest_state_of_Sn_here_eV": {"r²SCAN+rVV10": 0.9, "rev-vdW-DF2": 0.81, "RPBE+D4": 1.16}, "main_hops": [{"hop": 1, "between_forms": ["one that isn't listed", "one that isn't listed"], "atoms_that_move_A": [["Cu", 2.24], ["Sn", 1.51], ["Cu", 1.45], ["Cu", 1.41]], "Sn_at_the_top": {"height_A": -1.66, "neighbours_A": {"Cu": [2.49, 2.5, 2.51, 2.55, 2.57, 2.64, 2.67, 2.73]}, "next_atom_beyond_those_A": 3.09, "Voronoi_volume_A3": 14.8, "Bader_charge_e": 0.29}, "top_over_the_lowest_form_eV": {"r²SCAN+rVV10": 2.0}}, {"hop": 2, "between_forms": ["one that isn't listed", "D"], "atoms_that_move_A": [["Cu", 2.46], ["Cu", 1.55], ["Sn", 1.46], ["Cu", 1.33]], "Sn_at_the_top": {"height_A": -1.65, "neighbours_A": {"Cu": [2.5, 2.52, 2.52, 2.56, 2.62, 2.65, 2.65, 2.78, 2.88]}, "next_atom_beyond_those_A": 3.47, "Voronoi_volume_A3": 14.9, "Bader_charge_e": 0.28}, "top": "Its higher end, as no barrier was found between the two.", "top_over_the_lowest_form_eV": {"r²SCAN+rVV10": 2.02}}, {"hop": 3, "between_forms": ["one that isn't listed", "one that isn't listed"], "atoms_that_move_A": [["Cu", 2.28], ["Sn", 1.51], ["Cu", 1.48], ["Cu", 1.44]], "Sn_at_the_top": {"height_A": -1.63, "neighbours_A": {"Cu": [2.5, 2.51, 2.52, 2.57, 2.59, 2.65, 2.68, 2.73]}, "next_atom_beyond_those_A": 3.06, "Voronoi_volume_A3": 15.0, "Bader_charge_e": 0.27}, "top_over_the_lowest_form_eV": {"r²SCAN+rVV10": 2.08}}, {"hop": 4, "between_forms": ["D", "B"], "atoms_that_move_A": [["Cu", 2.4], ["Sn", 1.63], ["Cu", 1.56], ["Cu", 1.48]], "Sn_at_the_top": {"height_A": -1.65, "neighbours_A": {"Cu": [2.48, 2.5, 2.51, 2.57, 2.57, 2.65, 2.66, 2.74]}, "next_atom_beyond_those_A": 3.06, "Voronoi_volume_A3": 14.8, "Bader_charge_e": 0.29}, "top_over_its_two_ends_eV": {"r²SCAN+rVV10": [0.06, 2.03]}, "top_over_the_lowest_form_eV": {"r²SCAN+rVV10": 2.08}}], "lowest_route_along_[-101]": {"hops_in_a_repeat": 18, "repeat_A": {"[-101]": 7.55, "[1-21]": 4.36}, "highest_hop": 4, "migration_barrier_eV": {"r²SCAN+rVV10": 2.08, "rev-vdW-DF2": 1.81}}, "lowest_route_along_[1-21]": {"hops_in_a_repeat": 18, "repeat_A": {"[-101]": 7.55, "[1-21]": 4.36}, "highest_hop": 4, "migration_barrier_eV": {"r²SCAN+rVV10": 2.08, "rev-vdW-DF2": 1.81}}}], "result": {"in the perfect crystal": {"carried_in_r²SCAN+rVV10_by": "Sn in place of Cu, with one Cu vacancy", "activation_energy_eV": {"r²SCAN+rVV10": 1.79, "rev-vdW-DF2": 1.57, "RPBE+D4": 2.22}}, "along [-101]": {"carried_in_r²SCAN+rVV10_by": "Sn in place of Cu, with one Cu vacancy", "activation_energy_eV": {"r²SCAN+rVV10": 1.6, "rev-vdW-DF2": 1.4, "RPBE+D4": 1.89}}, "along [1-21]": {"carried_in_r²SCAN+rVV10_by": "Sn in place of Cu, with one Cu vacancy", "activation_energy_eV": {"r²SCAN+rVV10": 1.6, "rev-vdW-DF2": 1.4, "RPBE+D4": 1.89}}, "segregation_energy_eV_negative_if_bound": {"r²SCAN+rVV10": -1.19, "rev-vdW-DF2": -1.08, "RPBE+D4": -1.23}, "easiest_top_over_the_lowest_state_in_the_perfect_crystal_eV": {"r²SCAN+rVV10": 0.41, "rev-vdW-DF2": 0.32, "RPBE+D4": 0.66}, "easiest_direction_less_the_perfect_crystal_eV": {"r²SCAN+rVV10": -0.19, "rev-vdW-DF2": -0.17, "RPBE+D4": -0.33}, "agreement": "The methods agree on the sign. In r²SCAN+rVV10, rev-vdW-DF2 and RPBE+D4 the activation energy is lower along the interface. They span 0.16 eV, or 48% of the largest.", "with_the_segregation_energy_counted": {"about": "That difference plus the segregation energy is the change in the activation energy of the flux of Sn, while it's dilute and in equilibrium with the perfect crystal. A strongly bound one soon fills its sites, and then gains less.", "easiest_direction_less_the_perfect_crystal_eV": {"r²SCAN+rVV10": -1.38, "rev-vdW-DF2": -1.25, "RPBE+D4": -1.56}, "agreement": "The methods agree on the sign. In r²SCAN+rVV10, rev-vdW-DF2 and RPBE+D4 that flux has a lower activation energy along the interface. They span 0.31 eV, or 20% of the largest."}, "log10_rates": {"about": "The common logarithm of (kT/h) exp(−E/kT), per second, with that activation energy as E. The prefactor is assumed, and entropies and correlation are left out, so it may be off by a few powers of ten.", "at_100_C": {"easiest direction": {"r²SCAN+rVV10": -8.7, "rev-vdW-DF2": -6.0, "RPBE+D4": -12.6, "spread": 6.6}, "perfect crystal": {"r²SCAN+rVV10": -11.3, "rev-vdW-DF2": -8.3, "RPBE+D4": -17.1, "spread": 8.8}}, "at_400_C": {"easiest direction": {"r²SCAN+rVV10": 1.2, "rev-vdW-DF2": 2.7, "RPBE+D4": -1.0, "spread": 3.7}, "perfect crystal": {"r²SCAN+rVV10": -0.3, "rev-vdW-DF2": 1.4, "RPBE+D4": -3.5, "spread": 4.9}}}}, "structures": {"of": "Sn in place of Cu, with one Cu vacancy, at the interface, relaxed in r²SCAN+rVV10", "cell_A": [[7.5521, 4.3602, 0.0], [-7.5521, 4.3602, 0.0], [0.0, 0.0, 22.0995]], "interface_at_z_A": 11.05, "symbols": "C C C C C C C C C C C C C C C C C C C C C C C C C C Cu Cu Cu Cu Cu Cu Cu Cu Cu Cu Cu Cu C C C C C C C C C C C C C C C C C C C C C C C C C C Cu Cu Cu Cu Cu Cu Cu Cu Cu Cu Cu Cu Cu Cu Cu Cu Cu Cu Cu Cu Cu Cu Cu Cu Cu Cu Cu Cu Cu Cu Cu Cu Cu Cu Cu Cu Cu Cu Cu Cu Cu Cu Cu Cu Cu Cu Cu Cu Cu Cu Cu Cu Cu Cu Cu Cu Cu Cu Cu Cu Cu Cu Cu Cu Cu Cu Cu Cu Cu Cu Sn", "lowest_form_A": [[5.22, 5.0, 16.0], [4.83, 3.66, 16.0], [2.9, 5.67, 15.99], [2.51, 4.33, 15.99], [3.48, 3.32, 15.99], [3.09, 1.98, 15.99], [0.57, 6.34, 15.98], [0.19, 5.0, 15.98], [1.15, 3.99, 15.98], [0.77, 2.65, 15.99], [1.73, 1.64, 15.99], [1.35, 0.3, 15.99], [5.8, 2.65, 15.99], [5.41, 1.31, 15.99], [6.38, 0.3, 15.98], [6.0, -1.04, 15.99], [6.96, -2.05, 15.99], [6.58, -3.39, 16.0], [7.54, 4.33, 15.99], [7.16, 2.98, 15.99], [4.06, 0.97, 15.99], [3.67, -0.37, 15.99], [4.64, -1.38, 15.99], [4.25, 6.0, 16.0], [2.32, -0.7, 15.99], [1.93, 6.67, 15.99], [3.96, 5.72, 19.25], [2.7, -0.82, 19.25], [0.18, 7.9, 19.25], [6.48, -3.0, 19.25], [5.22, -0.82, 19.25], [1.45, 1.36, 19.25], [0.19, 3.54, 19.26], [6.48, 1.36, 19.26], [3.96, 1.36, 19.25], [2.7, 3.54, 19.25], [1.44, 5.73, 19.26], [5.22, 3.54, 19.25], [5.22, 5.0, 12.7], [3.87, 4.67, 12.72], [2.9, 5.68, 12.73], [1.55, 5.34, 12.76], [3.48, 3.33, 12.73], [2.13, 2.99, 12.77], [0.58, 6.34, 12.74], [6.77, 1.65, 12.74], [1.16, 4.0, 12.8], [7.36, -0.7, 12.81], [1.74, 1.65, 12.75], [0.38, 1.31, 12.74], [5.81, 2.66, 12.71], [4.45, 2.32, 12.72], [6.39, 0.31, 12.78], [5.03, -0.03, 12.74], [6.97, -2.04, 12.78], [5.61, -2.38, 12.73], [7.55, 4.33, 12.7], [6.19, 4.0, 12.7], [4.06, 0.98, 12.72], [2.71, 0.64, 12.72], [4.64, -1.37, 12.73], [3.29, -1.7, 12.71], [2.32, -0.7, 12.71], [0.97, 7.69, 12.71], [5.22, 5.0, 21.28], [3.96, -1.54, 21.28], [1.44, 7.18, 21.28], [0.19, 0.64, 21.28], [6.48, -1.54, 21.28], [2.7, 0.64, 21.28], [1.44, 2.82, 21.28], [0.18, 5.0, 21.28], [5.22, 0.64, 21.28], [3.96, 2.82, 21.28], [2.7, 5.0, 21.28], [6.48, 2.82, 21.28], [6.48, 4.27, 1.23], [5.22, -2.27, 1.22], [2.71, 6.45, 1.22], [1.45, -0.09, 1.22], [0.19, 2.09, 1.22], [3.96, -0.09, 1.22], [2.7, 2.09, 1.22], [1.45, 4.27, 1.22], [6.48, -0.09, 1.22], [5.22, 2.09, 1.22], [3.97, 4.27, 1.22], [0.19, 6.45, 1.22], [0.19, 7.9, 3.28], [6.48, -3.0, 3.28], [3.97, 5.72, 3.28], [2.71, -0.82, 3.28], [1.45, 1.36, 3.27], [5.22, -0.81, 3.27], [3.96, 1.37, 3.27], [2.71, 3.54, 3.26], [0.19, 3.54, 3.26], [6.48, 1.37, 3.27], [5.22, 3.55, 3.28], [1.45, 5.72, 3.26], [1.45, 7.17, 5.32], [0.18, 0.63, 5.32], [5.23, 5.0, 5.34], [3.97, -1.54, 5.33], [2.7, 0.63, 5.32], [6.48, -1.54, 5.32], [5.22, 0.64, 5.32], [3.96, 2.82, 5.32], [1.44, 2.81, 5.3], [0.18, 5.0, 5.3], [6.48, 2.82, 5.33], [2.71, 4.99, 5.32], [2.72, 6.45, 7.36], [1.44, -0.1, 7.36], [6.49, 4.29, 7.4], [5.25, -2.27, 7.41], [3.96, -0.08, 7.36], [0.18, 2.07, 7.36], [6.47, -0.09, 7.34], [5.22, 2.1, 7.36], [2.7, 2.1, 7.34], [1.44, 4.27, 7.34], [0.19, 6.45, 7.36], [3.97, 4.28, 7.37], [3.96, 5.72, 9.38], [2.7, -0.82, 9.4], [0.19, 7.9, 9.38], [5.13, -0.79, 9.39], [1.51, 1.3, 9.38], [6.46, 1.41, 9.41], [3.97, 1.38, 9.4], [2.75, 3.55, 9.4], [1.46, 5.75, 9.4], [5.23, 3.55, 9.38], [0.13, 3.45, 9.68]], "top_of_the_easiest_route_A": [[5.22, 5.0, 16.0], [4.83, 3.66, 16.0], [2.9, 5.67, 15.99], [2.51, 4.33, 15.99], [3.48, 3.32, 15.99], [3.09, 1.98, 15.99], [0.57, 6.34, 15.98], [0.19, 5.0, 15.98], [1.15, 3.99, 15.98], [0.77, 2.65, 15.99], [1.73, 1.64, 15.99], [1.35, 0.3, 15.99], [5.8, 2.65, 15.99], [5.41, 1.31, 15.99], [6.38, 0.3, 15.98], [6.0, -1.04, 15.99], [6.96, -2.05, 15.99], [6.58, -3.39, 16.0], [7.54, 4.33, 15.99], [7.16, 2.98, 15.99], [4.06, 0.97, 15.99], [3.67, -0.37, 15.99], [4.64, -1.38, 15.99], [4.25, 6.0, 16.0], [2.32, -0.7, 15.99], [1.93, 6.67, 15.99], [3.96, 5.72, 19.25], [2.7, -0.82, 19.25], [0.18, 7.9, 19.25], [6.48, -3.0, 19.25], [5.22, -0.82, 19.25], [1.45, 1.36, 19.25], [0.19, 3.54, 19.26], [6.48, 1.36, 19.26], [3.96, 1.36, 19.25], [2.7, 3.54, 19.25], [1.44, 5.73, 19.26], [5.22, 3.54, 19.25], [5.22, 5.0, 12.74], [3.86, 4.66, 12.75], [2.9, 5.67, 12.8], [1.54, 5.34, 12.76], [3.48, 3.32, 12.72], [2.12, 2.99, 12.71], [0.57, 6.34, 12.77], [6.77, 1.65, 12.73], [1.15, 3.99, 12.71], [7.35, -0.7, 12.71], [1.73, 1.65, 12.74], [0.38, 1.31, 12.72], [5.8, 2.65, 12.73], [4.44, 2.32, 12.73], [6.38, 0.3, 12.73], [5.03, -0.03, 12.77], [6.96, -2.04, 12.72], [5.61, -2.38, 12.76], [7.54, 4.33, 12.75], [6.19, 3.99, 12.73], [4.06, 0.98, 12.77], [2.7, 0.64, 12.8], [4.64, -1.37, 12.81], [3.28, -1.71, 12.85], [2.31, -0.7, 12.84], [0.96, 7.68, 12.8], [5.22, 5.0, 21.27], [3.96, -1.54, 21.28], [1.44, 7.18, 21.28], [0.19, 0.64, 21.28], [6.48, -1.54, 21.28], [2.7, 0.64, 21.28], [1.44, 2.82, 21.28], [0.19, 5.0, 21.28], [5.22, 0.64, 21.28], [3.96, 2.82, 21.28], [2.7, 5.0, 21.28], [6.48, 2.82, 21.28], [6.49, 4.28, 1.22], [5.22, -2.27, 1.21], [2.71, 6.45, 1.23], [1.44, -0.09, 1.23], [0.19, 2.1, 1.22], [3.96, -0.09, 1.22], [2.7, 2.1, 1.21], [1.45, 4.28, 1.22], [6.48, -0.08, 1.21], [5.22, 2.09, 1.22], [3.97, 4.27, 1.21], [0.19, 6.46, 1.23], [0.19, 7.91, 3.28], [6.49, -2.99, 3.26], [3.98, 5.72, 3.26], [2.7, -0.81, 3.28], [1.44, 1.37, 3.26], [5.21, -0.81, 3.24], [3.96, 1.37, 3.25], [2.71, 3.56, 3.25], [0.18, 3.56, 3.25], [6.47, 1.37, 3.27], [5.23, 3.55, 3.26], [1.45, 5.73, 3.28], [1.44, 7.2, 5.36], [0.21, 0.64, 5.33], [5.25, 4.99, 5.32], [3.95, -1.55, 5.31], [2.68, 0.64, 5.32], [6.46, -1.52, 5.27], [5.19, 0.64, 5.31], [3.98, 2.83, 5.27], [1.44, 2.84, 5.27], [0.18, 5.01, 5.32], [6.49, 2.82, 5.33], [2.71, 5.0, 5.31], [2.7, 6.44, 7.36], [1.4, 0.59, 8.41], [6.59, 4.25, 7.38], [5.22, -2.28, 7.34], [3.87, -0.11, 7.34], [0.14, 2.16, 7.26], [6.44, -0.09, 7.33], [5.24, 2.07, 7.34], [2.74, 2.14, 7.27], [1.46, 4.27, 7.34], [0.21, 6.45, 7.39], [4.01, 4.26, 7.33], [4.04, 5.56, 9.4], [0.09, 7.69, 9.52], [6.56, -3.1, 9.34], [5.3, -0.93, 9.39], [0.21, 3.43, 9.33], [6.46, 1.22, 9.4], [3.95, 1.3, 9.33], [2.72, 3.44, 9.33], [1.42, 5.55, 9.42], [5.23, 3.43, 9.37], [2.75, -0.98, 9.82]]}, "notes_on_the_results": {"doubts": ["For Sn as an interstitial, or on a site beside an interstitial Cu atom, at the interface: in RPBE+D4, the program warns that its dispersion energy at its lowest form may not compare with other structures'.", "For Sn as an interstitial, or on a site beside an interstitial Cu atom, at the interface: in RPBE+D4, the point that the search took for its top along [-101] lies under its lowest form or another point of that route, so no barrier is given, nor any value that this route might decide.", "For Sn as an interstitial, or on a site beside an interstitial Cu atom, at the interface: in RPBE+D4, the program warns that its dispersion energy at its highest point along [-101] may not compare with other structures'.", "For Sn as an interstitial, or on a site beside an interstitial Cu atom, at the interface: its highest hop along [-101] moves 4 atoms at once, by 7.1 Å in all, in a cell only 8.7 Å wide, so its barrier may depend on that width.", "For Sn as an interstitial, or on a site beside an interstitial Cu atom, at the interface: in RPBE+D4, the point that the search took for its top along [1-21] lies under its lowest form or another point of that route, so no barrier is given, nor any value that this route might decide.", "For Sn as an interstitial, or on a site beside an interstitial Cu atom, at the interface: in RPBE+D4, the program warns that its dispersion energy at its highest point along [1-21] may not compare with other structures'.", "For Sn as an interstitial, or on a site beside an interstitial Cu atom, at the interface: its highest hop along [1-21] moves 4 atoms at once, by 7.1 Å in all, in a cell only 8.7 Å wide, so its barrier may depend on that width."]}, "run_times": ["r²SCAN+rVV10 stresses of the perfect crystal, for its lattice, in the DFT code (1 atoms): 5 s on 16 vCPUs (AMD EPYC).", "search for forms and paths on the learned potential PET-MAD, 21 runs (107 to 137 atoms): 2 to 3,394 s each on 8 vCPUs (AMD EPYC, Intel Xeon).", "search for forms and paths on the learned potential PET-MAD, 2 runs (135 to 137 atoms): 1,550 to 5,809 s each on 16 vCPUs (AMD EPYC).", "force constants on the learned potential PET-MAD, from which DFT's optimiser starts, 22 runs (135 to 137 atoms): 57 to 407 s each on 8 vCPUs (AMD EPYC, Intel Xeon).", "r²SCAN+rVV10 relaxations of forms, paths and saddles in the DFT code, 24 runs (135 to 137 atoms): 23 to 214 s each on one H100.", "r²SCAN+rVV10 single point, with a search for lower electronic states, in the DFT code, 23 runs (107 to 137 atoms): 33 to 48 s each on one H100.", "rev-vdW-DF2 stresses of the perfect crystal, for its lattice, in the DFT code (1 atoms): 6 s on 16 vCPUs (AMD EPYC).", "rev-vdW-DF2 single point, with a search for lower electronic states, in the DFT code, 9 runs (135 to 137 atoms): 22 to 32 s each on one H100.", "RPBE+D4 stresses of the perfect crystal, for its lattice, in the DFT code (1 atoms): 6 s on 16 vCPUs (AMD EPYC).", "RPBE+D4 single point, with a search for lower electronic states, in the DFT code, 9 runs (135 to 137 atoms): 20 to 26 s each on one H100.", "r²SCAN+rVV10 relaxations of forms, paths and saddles in the DFT code, 6 runs (107 to 137 atoms): 205 to 8,684 s each on 8 vCPUs (AMD EPYC 9755).", "r²SCAN+rVV10 single point, with a search for lower electronic states, in the DFT code, 2 runs (108 to 136 atoms): 32 to 34 s each on one H200.", "rev-vdW-DF2 single point, with a search for lower electronic states, in the DFT code (136 atoms): 27 s on one H200.", "RPBE+D4 single point, with a search for lower electronic states, in the DFT code (136 atoms): 23 s on one H200.", "rev-vdW-DF2 single point, with a search for lower electronic states, in the DFT code, 4 runs (107 to 108 atoms): 473 to 703 s each on 8 vCPUs (AMD EPYC, AMD EPYC 9755).", "RPBE+D4 single point, with a search for lower electronic states, in the DFT code, 4 runs (107 to 108 atoms): 356 to 602 s each on 8 vCPUs (AMD EPYC, AMD EPYC 9755)."]}